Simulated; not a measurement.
{"formula": "LiGdS2", "space_group": "R-3m", "property": "Mössbauer parameters", "of": {"nucleus": "155Gd"}, "method": {"name": "r²SCAN", "program": "dft", "known_error": "In our tests its isomer shifts missed 17 measured ones by 0.02 mm/s on average, of a range of 0.7."}, "notes": ["The parameters are for atoms at rest. Velocities are for the γ ray of 86.5 keV. The coupling is eQVzz, for the ground level's tabulated quadrupole moment Q of +1270 mb (Stone, IAEA, INDC(NDS)-0833, 2021).", "The isomer shift is against a source in SmPd₃, from the density at the nucleus by a straight line that is fitted to the measured shifts of 17 sites. Thirteen of those sites are in closely related silicides, and none is in an oxide. In our tests on three metals, Vzz was 0.4 to 1.6 times the measured one.", "Spin–orbit coupling is left out, which can move the gradients at and beside Gd. In our tests it moved some heavy elements' by next to nothing, and Bi's in Bi₂Se₃ by over half.", "The gradients are those of the magnetic state, whose order, uneven filling of the orbitals or slight distortion can give a site a gradient or an asymmetry that the structure's symmetry forbids.", "The remaining notes are on the crystal's structure and ground state.", "The gap in r²SCAN is typically 20 to 30% too narrow, by our tests.", "r²SCAN can choose the wrong magnetic order, or give one to a crystal that really has none."], "structure": {"cell": {"a": 3.955, "c": 18.542}, "sites": [["Li", "3a", 0, 0, 0], ["Gd", "3b", 0, 0, 0.5], ["S", "6c", 0, 0, 0.2504]], "relaxed_in": "r²SCAN", "starting_structure": "a calculated one from the Materials Project"}, "values": {"sites": {"Gd": {"isomer_shift_mm_per_s": 0.49, "quadrupole_coupling_mm_per_s": 1.2, "Vzz_1e21_V_per_m2": 2.73, "asymmetry": 0.02, "Vzz_axis": "along c"}}}, "ground_state": {"method": "r²SCAN", "program": "dft", "energy_above_hull_meV_per_atom": 0, "magnetic_order": "antiferromagnetic"}, "notes_on_the_results": {"notes": ["No hyperfine field is given, since in our tests at Eu and Gd its contact part was 3 to 8 times the whole measured field."]}, "run_times": {"this_property": ["r²SCAN single point with electric field gradients (8 atoms, 250 k-points, spin-polarised): 5 s on 16 vCPUs (AMD EPYC)."]}}